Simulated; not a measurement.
{"formula": "YRhSb2", "space_group": "P4/nmm", "property": "magnetic ground state among collinear orders", "method": {"name": "r²SCAN", "program": "dft", "known_error": "On metals with no moment on V to Ni or in an f shell in our tests, it told rightly whether a magnet has a net moment or is an antiferromagnet in 4 of 7, gave moments to 7 of 18 that have no magnetic order, and made weak magnets' moments several times too large. Its competing phases and elements may have used any of our builds. Put on one zero, their energies agreed within 0.13 meV per atom in nine of ten, but about one magnetic run in fifty ended in another state."}, "notes": ["The moments are spins alone, and a site's is that within a sphere whose radius is about 0.4 of its atom's shortest bond.", "The values with spin–orbit coupling rest on a further run, with no atom moved and the spins started along c. All the others leave it out.", "The polarisation is averaged over about 0.1 eV.", "The magnetic orders were compared without spin–orbit coupling, which is strong on Rh, and can change which is lowest."], "caution": "Some of these results are doubtful; see the notes after them.", "values": {"magnetic_order": "ferromagnetic", "kind_of_order_is_decided_in_this_method": false, "net_moment_μB_per_formula_unit": 0.38, "magnetisation_T": 0.048, "site_moments_μB": {"Rh": 0.35}, "spin_polarisation_at_fermi_level_percent": 13, "with_spin_orbit": {"sizes_of_spin_moments_μB": {"Rh": 0.36}, "net_spin_moment_μB_per_formula_unit": 0.4}, "without_it_on_the_same_k_points": {"sizes_of_spin_moments_μB": {"Rh": 0.38}, "net_spin_moment_μB_per_formula_unit": 0.43}, "list_of_orders": [{"order": "spins opposed in half of the Rh–Rh pairs at 3.08 Å and all at 9.68 Å (0.2 μB on Rh)", "energy_meV_per_magnetic_atom": -0.6}, {"order": "parallel spins", "energy_meV_per_magnetic_atom": 0}, {"order": "spins opposed in half of the Rh–Rh pairs at 3.08 Å and none at 9.68 Å (0.2 μB on Rh)", "energy_meV_per_magnetic_atom": 1.2}, {"order": "spins opposed in none of the Rh–Rh pairs at 3.08 Å and all at 9.68 Å", "energy_meV_per_magnetic_atom": 3.2}]}, "structure": {"origin_choice": 2, "cell": {"a": 4.372, "c": 9.634}, "sites": [["Y", "2c", 0.25, 0.25, 0.2482], ["Rh", "2a", 0.75, 0.25, 0], ["Sb", "2b", 0.75, 0.25, 0.5], ["Sb", "2c", 0.25, 0.25, 0.8466]], "relaxed_in": "r²SCAN", "starting_structure": "a calculated one from the Alexandria database"}, "ground_state": {"method": "r²SCAN", "program": "dft", "energy_above_hull_meV_per_atom": 100}, "notes_on_the_results": {"notes": ["By their coarse meshes of k-points, the list's energies can be several meV off.", "The magnetic order is undecided, since the lowest states are too close to rank with confidence. One of them has opposed spins and no net moment, and the values are for another. DFT often gives a metal weak moments that the real one lacks, so this one's may not be real.", "This is the lowest state found from ten collinear starts. The list's distances and energies, per Rh, are from rougher runs with fewer k-points, on the structure relaxed from parallel spins. With the two compared states relaxed and with the full k-points, the best other state lies 1.7 meV per Rh higher. The list leaves out further states, from +5.1 up."]}}